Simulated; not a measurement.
{"formula": "YPdSb", "space_group": "F-43m", "property": "Seebeck coefficient against doping and temperature", "of": {"carriers": "electrons"}, "method": {"name": "Boltzmann equation at a constant relaxation time, on HSE06's bands with spin–orbit coupling, as our own script fitted them to its levels and r²SCAN's", "program": "The DFT code and BoltzTraP2 26.3.1", "known_error": "In our tests on 16 doped crystals with gaps under 1 eV in r²SCAN, it missed 66 measured coefficients by 20 μV/K in the median, and nine in ten by under 70."}, "notes": ["BoltzTraP2 interpolated the bands from 154 k-points that symmetry leaves distinct, and misses further points near the edges by about 1 meV.", "In an intermetallic compound of a transition metal, HSE06 can make the gap far too wide.", "The undoped values hang on the gap, and the coefficient above all on the assumption that electrons and holes have the same relaxation time. At 300 K they hold only for a perfect crystal, since a real one's defects can outnumber so few carriers.", "Each mass is that of one parabolic band with as many electrons and the same conductivity or Seebeck coefficient. Those are of the electrons alone, and count the undoped crystal's own among them.", "While one sign of carrier conducts, the coefficient depends on how the relaxation time changes with energy, and not on its length. The second set of values has scattering in proportion to the density of states, which in doped crystals missed measurements by more, nearly always falling short, and sometimes had the wrong sign.", "The highest power factor is sought among the dopings of 10¹⁷ to 10²¹ per cm³ that give the coefficient the carriers' own sign, and leave the Fermi level within 0.5 eV of the gap.", "Doping only moves the Fermi level in the static crystal's bands, which is crude at 10²¹ per cm³. Phonon drag and polarons are left out, and whether the crystal can be so doped or so heated isn't calculated."], "caution": "Some of these results are doubtful; see the notes after them.", "structure": {"cell": {"a": 6.575}, "sites": [["Y", "4a", 0, 0, 0], ["Pd", "4c", 0.25, 0.25, 0.25], ["Sb", "4b", 0.5, 0.5, 0.5]], "relaxed_in": "r²SCAN", "starting_structure": "a calculated one from the Materials Project"}, "values": {"net_doping_per_cm3": [1e+18, 1e+19, 1e+20, 1e+21], "seebeck_coefficient_microvolt_per_K": {"300 K": [-581, -387, -192, -47], "600 K": [-12, -373, -263, -90], "900 K": [18, -95, -287, -124]}, "seebeck_coefficient_with_scattering_by_density_of_states_microvolt_per_K": {"300 K": [-506, -361, -170, -35], "600 K": [284, 28, -229, -69], "900 K": [197, 187, -144, -97]}, "conductivity_over_relaxation_time_1e18_per_ohm_m_s": {"300 K": [0.056, 0.56, 5.7, 58], "600 K": [0.37, 0.65, 5.7, 57], "900 K": [1.9, 1.8, 5.9, 56]}, "undoped_seebeck_coefficient_microvolt_per_K": {"300 K": 207, "600 K": 71, "900 K": 31}, "undoped_seebeck_coefficient_with_scattering_by_density_of_states_microvolt_per_K": {"300 K": 551, "600 K": 284, "900 K": 197}, "undoped_conductivity_over_relaxation_time_1e18_per_ohm_m_s": {"300 K": 0.0061, "600 K": 0.39, "900 K": 1.9}, "undoped_carriers_of_each_sign_per_cm3": {"300 K": 3.2e+16, "600 K": 2.2e+18, "900 K": 1.2e+19}, "fermi_level_above_the_conduction_band_bottom_eV": {"300 K": [-0.12, -0.06, 0.01, 0.19], "600 K": [-0.23, -0.16, -0.03, 0.18], "900 K": [-0.26, -0.23, -0.09, 0.17]}, "conductivity_mass_in_electron_masses": {"300 K": [0.5, 0.5, 0.5, 0.49], "600 K": [0.49, 0.49, 0.49, 0.49], "900 K": [0.49, 0.49, 0.49, 0.5]}, "seebeck_mass_in_electron_masses": {"300 K": [2.0, 2.0, 1.9, 1.6], "600 K": [1.8, 1.8, 1.8, 1.6], "900 K": [1.7, 1.7, 1.7, 1.6]}, "highest_power_factor_over_relaxation_time_1e10_W_per_m_K2_s": {"300 K": 22, "600 K": 53, "900 K": 88}, "doping_at_that_power_factor_per_cm3": {"300 K": 2e+20, "600 K": 4e+20, "900 K": 7e+20}, "seebeck_coefficient_at_that_power_factor_microvolt_per_K": {"300 K": -150, "600 K": -150, "900 K": -151}, "gap_of_these_bands_eV": 0.34}, "ground_state": {"method": "r²SCAN", "program": "dft", "energy_above_hull_meV_per_atom": 0, "magnetic_order": "none"}, "notes_on_the_results": {"notes": ["The bands are r²SCAN's, corrected by a fit to HSE06's own levels at 57 k-points. Near the edges the fit misses a point that is left out of it by about 4 meV, on average.", "The bands have a gap of 0.34 eV, against a gap of 0.21 eV in r²SCAN with spin–orbit coupling.", "Within 0.3 eV of their bottom, the conduction bands have minima at X (3 valleys). Valleys with a barrier of under 15 meV between them count as one.", "The undoped crystal's own electrons and holes change the coefficient by 10 μV/K or more up to 10¹⁹ per cm³ at 600 K and up to 10²⁰ at 900 K, and the second set's often at heavier doping and lower temperature too. Those values, of which some even have their sign reversed, hang on the gap, and on giving electrons and holes the same relaxation time.", "The remaining notes are on the crystal's structure and ground state.", "Without spin–orbit coupling, a narrow gap in r²SCAN of a compound of Sb, Te, Hg or Tl can be too wide as well as too narrow."]}, "run_times": {"this_property": ["r²SCAN+SOC single point with band energies, 6 runs (3 atoms, 7×7×7 k-mesh): from 8 s (bands at 6 k-points) to 18 s (bands at 76 k-points) on 4 vCPUs (AMD EPYC), summing to 64 s.", "Gaussian-process model of a hybrid's correction to the bands, 3 runs: 1 s each on 4 vCPUs, summing to 3 s.", "HSE06+SOC single point with band energies, 2 runs (3 atoms, 5×5×5 k-mesh, light settings): 40 s (bands at 27 k-points) and 43 s (bands at 20 k-points) on 16 vCPUs (AMD EPYC).", "BoltzTraP2, band interpolation and Boltzmann transport (3 atoms, 12 bands, 154 irreducible k-points): 15 s on 4 vCPUs (AMD EPYC).", "BoltzTraP2, band interpolation and search for valleys (3 atoms, 12 bands, 154 irreducible k-points): 24 s on 4 vCPUs (Intel Xeon).", "Together these used 29 vCPU-minutes."]}}